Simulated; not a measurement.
{"material": "HfO2 with Al on 3.12% of the cation sites and Ta on 3.12% of the cation sites, stress-free", "series": ["Fluorite oxides with 1 Al on cation sites and 1 Ta on cation sites, in a cell of 32 formula units, stress-free: the host changes", "HfO2 with 1 Al on cation sites and 1 X on cation sites, in a cell of 32 formula units, stress-free: the element X changes", "HfO2 with 1 X on cation sites and 1 Ta on cation sites, in a cell of 32 formula units, stress-free: the element X changes", "HfO2 with n Al on cation sites and n Ta on cation sites, in a cell of 32 formula units, stress-free: the number n changes"], "method": "Plane-wave PAW DFT in our DFT code, with static nuclei, in a neutral periodic cell of 32 formula units, Hf30AlTaO64. Structures were searched with the learned potential PET-MAD, which also proposed the steps, and relaxed on r²SCAN+rVV10's forces at the k-point (¼, ¼, ¼). Values in r²SCAN, PBEsol and LDA are each relaxed again in that functional, on its own lattice, and HSE06's are single points on the r²SCAN+rVV10 structures. Energies, gaps and charges are taken on four k-points that include Γ, after a search for lower electronic states, which also tries spin in the main method, and in the others if the gap is narrow. A gap is between the last filled and the first empty level there, a defect's included. The smooth cutoff is centred at 570 eV, or 510 eV in HSE06. The cell's edges are free and its angles held. The polar phase's long axis is a, its polar and spacer layers alternate along b, and its polar axis is c. Space groups are those of the pure oxides. The starting state was tested for a plateau by relaxing its atoms further, towards 0.001 eV/Å, and then its cell if they moved, and any fall of over 0.5 meV per formula unit was kept. The reversed states and any minimum on a route weren't tested so. The cations are in one fixed quasi-random arrangement. Coordinations are Hoppe's effective ones, with their weighted bond lengths. The dopants' and vacancies' sites aren't searched again in the reversed state, so it can differ in energy. Uniform reversal is a climbing elastic band on which the rows of anions along c are held in step, as is the ions' net shift along a and b. The atoms are otherwise free. A barrier is its top over the starting state. That top wasn't tested for a second unstable direction, so a lower way may lie beside it. The polarisation is half the charge that a reversal moves along c, by Berry phases. Those phases, and the images' and the reversed state's energies, are at (¼, ¼, ¼). The steepest slope is the field along c at which the band's own path would run downhill throughout. Nothing is relaxed in a field, so it only estimates the intrinsic coercive field. Real films switch by nuclei and moving walls, at lower fields. The free path holds no atoms, and its barrier depends on the cell's size. It was searched with PET-MAD, on which its way between the saddles rests. The other methods have only the saddle that is highest in the main one.", "known_errors": ["The checks against measurements give mean differences, for r²SCAN+rVV10 unless another method is named. Our marks were set beforehand. A value's is in brackets, and changes between compositions or stresses have to be within 50% of their size, with 80% going the right way.", "The polarisation by the tetragonal route, against spontaneous ones inferred from Y-doped HfO2 films: 12% off on 3 values (mark 20%). This met our marks.", "That polarisation, against √3 times the remanent one of (111) HfO2 films with Ce, Y or Zr: 2.1 times as large on 5 values (mark 20%); the changes are 46% off; 2 of 2 go the right way. This missed our marks. A remanent value counts only the part of a film that is polar and switches.", "The steepest slope of a uniform reversal's energy against its polarisation, on the route where it's least, against the coercive fields along c of (111) HfO2 films with Ce, Y or Zr: 7.7 times as large on 5 values (mark 50%). This missed our marks. Films switch by nuclei and moving walls.", "Barriers have no measured values. Other dopants weren't checked, nor the effects of vacancies or strain.", "VASP's r²SCAN+rVV10 differs by 4% on 22 barriers (of 74 meV per formula unit on average).", "In undoped crystals, on 24 barriers (of 106 meV per formula unit on average), the differences from the RPA are 5% for r²SCAN+rVV10, 7% for r²SCAN, 5% for PBEsol, 9% for LDA and 12% for HSE06.", "The free path is searched twice, the second time harder, and the lower sound one is kept. ", "Our DFT code warns that the Berry phases' mesh is coarse, but 2×2×4 k-points changed 15 polarisations by 0.3% at most.", "Another quasi-random arrangement of the dopants changed 48 uniform barriers by 11% on average, and 37 meV per formula unit at most."], "starting_state": {"r²SCAN+rVV10": {"a_b_c_A": [5.229, 5.0, 5.032], "volume_per_cation_site_A3": 32.9, "by_element": {"Al": {"coordination": 5.5, "bond_A": 1.968, "bader_charge_e": 2.6}, "Hf": {"coordination": 6.7, "bond_A": 2.128, "bader_charge_e": 2.73}, "Ta": {"coordination": 6.6, "bond_A": 2.043, "bader_charge_e": 3.04}, "O": {"coordination": 3.4, "bond_A": 2.119, "bader_charge_e": -1.37}}, "mean_anion_shifts_from_fluorite_A": {"tetragonal_along_a": 0.36, "polar_along_c": 0.273, "antipolar_along_c": 0.285}}, "gap_eV": {"r²SCAN+rVV10": 4.14, "HSE06": 5.3}}, "uniform_reversal": {"by the tetragonal structure": {"motion": "The threefold oxygens go back through their fluorite sites, and the same layers end polar.", "barrier_meV_per_formula_unit": {"r²SCAN+rVV10": 67.4, "r²SCAN": 63.9, "PBEsol": 66.2, "LDA": 68.9, "HSE06": 59.4}, "polarisation_uC_per_cm2": {"r²SCAN+rVV10": 52.0, "r²SCAN": 49.6, "PBEsol": 52.3, "LDA": 55.1}, "steepest_slope_as_a_field_there_and_back_MV_per_cm": {"r²SCAN+rVV10": [16.1, 16.8], "r²SCAN": [14.6, 15.3], "PBEsol": [16.5, 16.6], "LDA": [19.9, 19.5]}, "reversed_state's_energy_meV_per_formula_unit": {"r²SCAN+rVV10": -0.4, "r²SCAN": -0.5, "PBEsol": -0.3, "LDA": -0.2}, "r²SCAN+rVV10": {"tetragonal_minimum": "a distorted one, in which only 47% of the Hf and Zr that could have eight bonds keep them", "anions'_mean_travel_against_the_cations_A": 0.547, "effective_charge_of_an_anion_over_that_travel_e": -1.95, "images": {"charge_switched_uC_per_cm2": [0.0, 6.9, 14.4, 22.4, 31.7, 40.4, 49.2, 59.6, 71.0, 80.1, 88.6, 96.5, 103.9], "energy_meV_per_formula_unit": [0.0, 10.8, 34.7, 55.8, 64.3, 59.6, 54.0, 60.9, 67.6, 59.9, 37.9, 11.7, -0.4], "largest_force_left_eV_per_A": 0.05}}, "top": {"r²SCAN+rVV10": {"a_b_c_A": [5.22, 5.044, 5.045], "volume_per_cation_site_A3": 33.21, "by_element": {"Al": {"coordination": 4.0, "bond_A": 1.829, "bader_charge_e": 2.59}, "Hf": {"coordination": 6.3, "bond_A": 2.115, "bader_charge_e": 2.73}, "Ta": {"coordination": 5.3, "bond_A": 1.987, "bader_charge_e": 3.02}, "O": {"coordination": 3.1, "bond_A": 2.1, "bader_charge_e": -1.37}}, "mean_anion_shifts_from_fluorite_A": {"tetragonal_along_a": 0.33, "polar_along_c": -0.095, "antipolar_along_c": -0.092}}, "gap_eV": {"r²SCAN+rVV10": 4.42, "HSE06": 5.58}}}, "with the layers changing roles": {"motion": "The spacer layers turn polar as the polar ones turn into spacers. Halfway is the Pbcn structure, or the tetragonal one where the antipolar shift vanishes.", "barrier_meV_per_formula_unit": {"r²SCAN+rVV10": 65.8, "PBEsol": 65.5, "HSE06": 26.4}, "HSE06_along_the_band": {"about": "The r²SCAN+rVV10 top is image 3, where the start is 0. HSE06 was run on each inner image whose r²SCAN+rVV10 energy over the start is positive and exceeds 80% of HSE06's at that top, and its highest counts as its top. Its own path wasn't relaxed.", "energy_by_image_meV_per_formula_unit": {"2": 26.4, "3": 25.6, "4": 11.8, "5": -8.6, "6": -24.0, "7": -4.8, "8": 21.5, "9": 25.5, "10": 18.0}}, "polarisation_uC_per_cm2": {"r²SCAN+rVV10": 51.8, "r²SCAN": 49.4, "PBEsol": 52.2, "LDA": 55.0}, "steepest_slope_as_a_field_there_and_back_MV_per_cm": {"r²SCAN+rVV10": [12.8, 12.6], "r²SCAN": [17.4, 16.3], "PBEsol": [12.6, 12.5], "LDA": [17.2, 17.6]}, "reversed_state's_energy_meV_per_formula_unit": {"r²SCAN+rVV10": -1.9, "r²SCAN": -2.0, "PBEsol": -1.7, "LDA": -1.7}, "antipolar_shift_near_halfway_A": {"r²SCAN+rVV10": 0.4, "r²SCAN": 0.4, "PBEsol": 0.4, "LDA": 0.39}, "r²SCAN+rVV10": {"anions'_mean_travel_against_the_cations_A": 0.546, "effective_charge_of_an_anion_over_that_travel_e": -1.95, "images": {"charge_switched_uC_per_cm2": [0.0, 10.5, 24.2, 36.9, 42.6, 48.0, 51.9, 57.5, 67.0, 73.9, 83.2, 93.8, 103.6], "energy_meV_per_formula_unit": [0.0, 14.9, 49.8, 65.9, 61.0, 49.1, 41.2, 51.2, 62.9, 57.4, 38.2, 11.1, -1.9], "largest_force_left_eV_per_A": 0.04}}, "top": {"r²SCAN+rVV10": {"a_b_c_A": [5.49, 4.974, 5.1], "volume_per_cation_site_A3": 34.81, "by_element": {"Al": {"coordination": 5.8, "bond_A": 1.947, "bader_charge_e": 2.6}, "Hf": {"coordination": 5.8, "bond_A": 2.085, "bader_charge_e": 2.74}, "Ta": {"coordination": 5.7, "bond_A": 1.984, "bader_charge_e": 3.06}, "O": {"coordination": 2.9, "bond_A": 2.076, "bader_charge_e": -1.37}}, "mean_anion_shifts_from_fluorite_A": {"tetragonal_along_a": 0.486, "polar_along_c": 0.091, "antipolar_along_c": 0.318}}, "gap_eV": {"r²SCAN+rVV10": 4.63, "HSE06": 5.79}}}, "across the cation planes": {"motion": "The threefold oxygens go on through a plane of cations, by the Pbcm structure. That moves charge the opposite way to the other two routes.", "barrier_meV_per_formula_unit": {"r²SCAN+rVV10": 162.3, "r²SCAN": 176.7, "PBEsol": 163.6, "LDA": 158.4, "HSE06": 193.9}, "polarisation_uC_per_cm2": {"r²SCAN+rVV10": 70.8, "r²SCAN": 72.4, "PBEsol": 70.4, "LDA": 69.7}, "steepest_slope_as_a_field_there_and_back_MV_per_cm": {"r²SCAN+rVV10": [15.9, 15.7], "r²SCAN": [16.9, 16.6], "PBEsol": [16.7, 16.1], "LDA": [17.4, 16.5]}, "reversed_state's_energy_meV_per_formula_unit": {"r²SCAN+rVV10": -1.8, "r²SCAN": -1.9, "PBEsol": -1.6}, "r²SCAN+rVV10": {"anions'_mean_travel_against_the_cations_A": 0.712, "effective_charge_of_an_anion_over_that_travel_e": -2.04, "images": {"charge_switched_uC_per_cm2": [0.0, 8.2, 20.3, 35.4, 52.2, 70.1, 88.9, 106.3, 121.6, 133.4, 141.5], "energy_meV_per_formula_unit": [0.0, 10.8, 47.3, 96.2, 142.9, 162.3, 141.9, 94.2, 45.5, 8.9, -1.8], "largest_force_left_eV_per_A": 0.04}}, "top": {"r²SCAN+rVV10": {"a_b_c_A": [5.242, 4.954, 4.936], "volume_per_cation_site_A3": 32.05, "by_element": {"Al": {"coordination": 5.6, "bond_A": 1.967, "bader_charge_e": 2.6}, "Hf": {"coordination": 6.2, "bond_A": 2.113, "bader_charge_e": 2.72}, "Ta": {"coordination": 5.8, "bond_A": 2.004, "bader_charge_e": 3.02}, "O": {"coordination": 3.1, "bond_A": 2.091, "bader_charge_e": -1.36}}, "mean_anion_shifts_from_fluorite_A": {"tetragonal_along_a": 0.366, "polar_along_c": 0.614, "antipolar_along_c": 0.613}}, "gap_eV": {"r²SCAN+rVV10": 4.26, "HSE06": 5.38}}}}, "easiest_uniform_route": {"r²SCAN+rVV10": "with the layers changing roles or by the tetragonal structure (within 2 meV)", "PBEsol": "with the layers changing roles or by the tetragonal structure (within 2 meV)", "LDA": "by the tetragonal structure", "HSE06": "with the layers changing roles"}, "lowest_free_path_found": {"search": "PET-MAD relaxed 14 paths, towards 3 reversed states. The one that was kept, by its r²SCAN+rVV10 top, began as the route by the tetragonal structure, taken as a moving front. It has 2 high summits in PET-MAD, of which r²SCAN+rVV10 refined 1.", "barrier_meV_per_formula_unit": {"r²SCAN+rVV10": 61.3, "PBEsol": 58.5, "LDA": 57.7}, "r²SCAN+rVV10": {"barrier_eV_per_cell": 1.96, "barrier_over_the_lowest_uniform_one": 0.93, "rows_of_oxygen_at_the_top": {"under a fifth of the way": 0, "on their way": 8, "over four fifths of the way": 0}}, "top": {"r²SCAN+rVV10": {"a_b_c_A": [5.204, 5.039, 5.042], "volume_per_cation_site_A3": 33.06, "by_element": {"Al": {"coordination": 4.0, "bond_A": 1.827, "bader_charge_e": 2.59}, "Hf": {"coordination": 6.3, "bond_A": 2.121, "bader_charge_e": 2.74}, "Ta": {"coordination": 5.5, "bond_A": 2.0, "bader_charge_e": 3.03}, "O": {"coordination": 3.1, "bond_A": 2.104, "bader_charge_e": -1.37}}, "mean_anion_shifts_from_fluorite_A": {"tetragonal_along_a": 0.313, "polar_along_c": -0.084, "antipolar_along_c": -0.058}}, "gap_eV": {"r²SCAN+rVV10": 4.44, "HSE06": 5.61}}}, "changes": {"from": "HfO2, stress-free", "the barrier to uniform reversal by the tetragonal structure, in meV per formula unit": {"r²SCAN+rVV10": -18.2, "r²SCAN": -20.7, "PBEsol": -13.6, "LDA": -10.0, "HSE06": -20.8, "methods_agree_on_the_sign": "yes"}, "the barrier to uniform reversal with the layers changing roles, in meV per formula unit": {"HSE06": -25.6, "methods_agree_on_the_sign": "yes"}, "the barrier to uniform reversal across the cation planes, in meV per formula unit": {"r²SCAN+rVV10": -5.4, "r²SCAN": -5.3, "PBEsol": -6.9, "LDA": -7.8, "HSE06": -6.2, "methods_agree_on_the_sign": "yes"}, "the barrier on the lowest free path found, in meV per formula unit": {"r²SCAN+rVV10": 0.4, "LDA": -2.0, "methods_agree_on_the_sign": "too close to tell", "note": "The two paths lead to different reversed states, by different routes, which the methods can rank differently."}, "the polarisation that reverses by the tetragonal structure, in μC/cm²": {"r²SCAN+rVV10": -1.9, "r²SCAN": -2.6, "PBEsol": -2.1, "LDA": -1.8, "methods_agree_on_the_sign": "yes"}, "the polarisation that reverses across the cation planes, in μC/cm²": {"r²SCAN+rVV10": 2.6, "r²SCAN": 3.1, "PBEsol": 2.7, "LDA": 2.3, "methods_agree_on_the_sign": "yes"}}, "r²SCAN+rVV10_structure_at_the_top_with_the_layers_changing_roles": {"cell_A": [[10.981, 0.0, 0.0], [0.0, 9.948, 0.0], [0.0, 0.0, 10.199]], "fractional_positions": {"Al": "0.0317 0.9978 0.0169", "Hf": "0.0265 0.0078 0.5074; 0.9817 0.2352 0.2474; 0.9746 0.2428 0.7657; 0.0244 0.5066 0.0090; 0.0157 0.4996 0.5165; 0.9768 0.7522 0.2627; 0.9749 0.7577 0.7713; 0.2256 0.0052 0.2533; 0.2149 0.0014 0.7716; 0.2706 0.2534 0.0154; 0.2750 0.2393 0.5083; 0.2268 0.5042 0.7570; 0.2732 0.7441 0.0095; 0.2722 0.7522 0.5159; 0.5198 0.0004 0.0158; 0.5245 0.0062 0.5081; 0.4813 0.2466 0.2618; 0.4701 0.2496 0.7641; 0.5277 0.5079 0.0092; 0.5266 0.4982 0.5156; 0.4759 0.7463 0.2629; 0.4755 0.7467 0.7605; 0.7283 0.0038 0.2595; 0.7185 0.0045 0.7633; 0.7749 0.2465 0.0135; 0.7805 0.2436 0.5068; 0.7277 0.5023 0.2627; 0.7308 0.5037 0.7613; 0.7784 0.7514 0.0127; 0.7762 0.7498 0.5150", "Ta": "0.2187 0.5020 0.2694", "O": "0.1505 0.1321 0.1129; 0.1025 0.1346 0.3672; 0.1605 0.1256 0.6184; 0.0681 0.1061 0.8681; 0.0762 0.3966 0.1756; 0.1797 0.3971 0.4246; 0.0733 0.3936 0.6779; 0.1736 0.3945 0.9219; 0.1659 0.6218 0.1249; 0.0830 0.6158 0.3627; 0.1602 0.6225 0.6113; 0.0979 0.6356 0.8716; 0.0679 0.9027 0.1754; 0.1762 0.8938 0.4195; 0.0733 0.8924 0.6709; 0.1718 0.8973 0.9394; 0.4033 0.1275 0.1169; 0.3484 0.1159 0.3663; 0.4119 0.1269 0.6142; 0.3243 0.1358 0.8634; 0.3182 0.3660 0.1860; 0.4287 0.3527 0.4254; 0.3232 0.3575 0.6706; 0.4249 0.3578 0.9317; 0.4149 0.6281 0.1145; 0.3277 0.6227 0.3606; 0.4089 0.6236 0.6150; 0.3445 0.6194 0.8679; 0.3239 0.8559 0.1741; 0.4269 0.8507 0.4303; 0.3179 0.8553 0.6819; 0.4216 0.8577 0.9237; 0.6550 0.1283 0.1165; 0.5984 0.1312 0.3662; 0.6622 0.1251 0.6123; 0.5750 0.1187 0.8640; 0.5740 0.3946 0.1736; 0.6784 0.3927 0.4267; 0.5748 0.3940 0.6813; 0.6779 0.3952 0.9246; 0.6645 0.6260 0.1161; 0.5842 0.6195 0.3649; 0.6610 0.6249 0.6156; 0.5948 0.6314 0.8651; 0.5721 0.8955 0.1804; 0.6774 0.8954 0.4248; 0.5700 0.8943 0.6727; 0.6733 0.8963 0.9314; 0.9122 0.1138 0.1012; 0.8522 0.1154 0.3628; 0.9133 0.1255 0.6133; 0.8211 0.1432 0.8514; 0.8267 0.3507 0.1803; 0.9322 0.3496 0.4197; 0.8280 0.3618 0.6669; 0.9265 0.3584 0.9287; 0.9146 0.6265 0.1164; 0.8377 0.6249 0.3678; 0.9113 0.6299 0.6198; 0.8460 0.6253 0.8687; 0.8204 0.8502 0.1831; 0.9286 0.8547 0.4305; 0.8211 0.8579 0.6823; 0.9293 0.8679 0.9350"}}, "run_times": ["tighter r²SCAN+rVV10 relaxations of the phases in our DFT code, 15 runs (96 atoms): 59 to 273 s each on 8 vCPUs (AMD EPYC, Intel Xeon).", "one route's r²SCAN+rVV10 relaxations and elastic bands in our DFT code, with starts and steps from PET-MAD, 4 runs (96 atoms): 702 to 2,938 s each on 8 vCPUs (AMD EPYC, Intel Xeon).", "a search for paths with PET-MAD, and its r²SCAN+rVV10 saddles in our DFT code, 2 runs (96 atoms): 786 to 1,242 s each on 16 vCPUs (AMD EPYC, Intel Xeon).", "r²SCAN+rVV10 single points in our DFT code, with a search for lower electronic states and Bader charges (96 atoms): 784 s on 16 vCPUs (AMD EPYC).", "the phases, bands and saddle relaxed again in r²SCAN, in our DFT code, with steps from PET-MAD (96 atoms): 6,728 s on 8 vCPUs (Intel Xeon).", "tighter r²SCAN relaxations of the phases in our DFT code (96 atoms): 1,125 s on 8 vCPUs (Intel Xeon).", "r²SCAN single points in our DFT code, with a search for lower electronic states (96 atoms): 3,038 s on 8 vCPUs (Intel Xeon).", "the phases, bands and saddle relaxed again in PBEsol, in our DFT code, with steps from PET-MAD (96 atoms): 4,358 s on 8 vCPUs (Intel Xeon).", "tighter PBEsol relaxations of the phases in our DFT code (96 atoms): 303 s on 8 vCPUs (Intel Xeon).", "PBEsol single points in our DFT code, with a search for lower electronic states (96 atoms): 345 s on 8 vCPUs (Intel Xeon).", "the phases, bands and saddle relaxed again in LDA, in our DFT code, with steps from PET-MAD (96 atoms): 3,235 s on 8 vCPUs (Intel Xeon).", "tighter LDA relaxations of the phases in our DFT code (96 atoms): 409 s on 8 vCPUs (Intel Xeon).", "LDA single points in our DFT code, with a search for lower electronic states (96 atoms): 589 s on 8 vCPUs (Intel Xeon).", "HSE06 single points in our DFT code, with a search for lower electronic states, 2 runs (96 atoms): 81 to 103 s each on one H100.", "r²SCAN+rVV10 single points in our DFT code, with a search for lower electronic states and Berry phases (96 atoms): 2,642 s on 16 vCPUs (AMD EPYC 9755).", "r²SCAN single points in our DFT code, with a search for lower electronic states and Berry phases (96 atoms): 4,847 s on 8 vCPUs (Intel Xeon).", "PBEsol single points in our DFT code, with a search for lower electronic states and Berry phases (96 atoms): 937 s on 8 vCPUs (Intel Xeon).", "LDA single points in our DFT code, with a search for lower electronic states and Berry phases (96 atoms): 573 s on 8 vCPUs (AMD EPYC).", "r²SCAN+rVV10 single points in our DFT code, with a search for lower electronic states, 2 runs (96 atoms): 161 to 231 s each on 16 vCPUs (AMD EPYC)."]}